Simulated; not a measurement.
{"formula": "Sr4Sb3", "space_group": "I-43d", "property": "optical response and colour of a metal", "method": {"name": "r²SCAN+rVV10", "program": "dft", "known_error": "In our tests on 21 metals, its reflectance near 633 nm missed the measured one by 4 percentage points in the median, but by 19 to 28 in copper, TiN and AuAl₂, and in an earlier test by 38 in VN."}, "notes": ["The spectrum is that of independent particles, without local fields or spin–orbit coupling. The free electrons' damping isn't calculated, but taken as 0.1 eV. The transitions between bands are smeared by 0.1 eV, and their lifetimes, which would smooth peaks and dips, are left out.", "A reflectance is a flat surface's at normal incidence, and the colour is that of its mirror reflection in daylight. They and ε are means over polarisations. The film is free-standing and has that mean ε, and the sunlight is AM1.5G. The sphere is far smaller than the wavelength, and a value for a range is a mean over photon energy. The dip is the lowest clear local minimum from 390 to 750 nm, and its place is only rough.", "The lowest plasmon is taken as the first energy at which ε₁ rises through zero with an ε₂ under 2, or under 5 if that zero is sharp. The strongest peak of energy loss can lie far higher. Over 8 eV ε₁ often grazes zero, so the plasmon can be many eV wide, and another zero could have counted. Its energy hasn't been tested against measurement."], "caution": "The crystal's structure or ground state is in some doubt; see the notes after the results.", "structure": {"cell": {"a": 9.945}, "sites": [["Sr", "16c", 0.0731, 0.0731, 0.0731], ["Sb", "12a", 0.375, 0, 0.25]], "relaxed_in": "r²SCAN+rVV10", "starting_structure": "a calculated one, made by putting other elements into a structure from the Materials Project or the Crystallography Open Database and relaxing it with the learned potential PET-OMat"}, "values": {"unscreened_plasma_energy_of_free_electrons_eV": 1.69, "lowest_plasmon_eV": 12.29, "interband_onset_eV": null, "reflectance_percent": {"450 nm": 39, "550 nm": 32, "633 nm": 22, "650 nm": 21}, "permittivity_at_633_nm": {"ε1": 7.8, "ε2": 0.19}, "dip_in_reflectance": {"wavelength_nm": 390, "reflectance_percent": 30}, "interband_ε2": {"0.5 eV": 33, "0.75 eV": 7.4, "1 eV": 7.1, "1.25 eV": 3.0, "1.5 eV": 0.99, "2 eV": 0.14, "3 eV": 9.7, "5 eV": 9.3}, "colour_CIELAB": {"L*": 62, "a*": -7, "b*": -11, "C*": 13}, "sunlight_absorbed_by_an_opaque_piece_percent": 70, "daylight_through_a_10_nm_film_percent": 62, "absorption_of_a_small_sphere_in_water_um2_per_um3": {"400 to 700 nm": 8.0, "700 to 1350 nm": 9.9}, "mean_interband_ε2_from_800_to_2500_nm": 7.2}, "ground_state": {"method": "r²SCAN+rVV10", "program": "dft", "energy_above_hull_meV_per_atom": 30, "magnetic_order": "none"}, "notes_on_the_results": {"notes": ["The mean ε₁ first rises through zero at 0.22 eV, but with an ε₂ of 56 that is too damped to count as a plasmon. The lowest zero that is sharp, or has little loss, is the plasmon at 12.29 eV.", "Up to 8 eV, the mean ε₂ of the transitions between bands has local peaks of 12 at 2.7 eV and 11 at 4.6 eV. It is already over 1 at 0.3 eV, the lowest energy that is looked at, so no onset is given. But it falls under 1 higher up. Counting only energies below 5 eV, it stays there longest from 1.50 eV, and that stretch ends at 2.17 eV. A clear window, in which it stays under 1 just above the plasmon, is looked for only where the plasmon lies under 5 eV.", "Between 0.5 and 5 eV, a small sphere of it in water absorbs with its most prominent peak at 1.20 eV, where its cross-section for each volume is 21 μm² per μm³ and ε is −0.66 + 4.0i. By 5 eV that cross-section has risen further, to 51. The sphere's plasmon needs ε₁ near −3.5 and a small ε₂.", "The remaining notes are on the crystal's structure and ground state.", "The crystal lies 30 meV per atom above another structure of this formula, one from OQMD in space group Pbam.", "Spin–orbit coupling takes the ground state's density of states at the Fermi level from 0.84 to 0.61 per eV per atom. So large a change may come from a sharp peak, and is then unreliable."]}, "run_times": {"this_property": ["r²SCAN+rVV10 single point with independent-particle optics (14 atoms, 5×5×5 k-mesh, 256 bands, k·p interpolation between the k-points): 3.0 min on 4 vCPUs (Intel Xeon)."]}}